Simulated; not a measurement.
{"material": "amorphous SiO₂/largely crystalline HfO₂ with an oxide layer of 75% Zr and 25% Hg", "family": "dipole layers between amorphous silica and largely crystalline hafnia", "design": {"dopant": "Zr", "codopant": "Hg", "share": 25}, "added_cations_1e14_per_cm2": {"Hg": 1.81, "Zr": 5.44}, "method": "Learned potentials made this structure. NEP89 quenched the two films, and PET-MAD relaxed them, and then, with every mass set to 25 u, melted the middle of the stack at 5000 K, held it at 3200 K for 4.5 ps, cooled it to 1400 K in 9 ps and then to 100 K, and relaxed it. r²SCAN at 500 eV (PAW, Γ point, dipole correction) then relaxed it for up to 12 steps, towards 0.12 eV/Å. Atoms tagged 0 stayed where the potentials put them, and those tagged 2 moved as one body. The undoped stacks' and crystalline oxides' values were calculated beforehand in the DFT code, with the same PAW files. A threshold shift is the vacuum step of a blank, which is the same stack with a layer of HfO₂, less this stack's.", "check_against_measurements": "This method missed its check: for six elements, differences between mean shifts were 0.32 V off, where 0.25 was allowed and predicting no change gives 0.44. That supports a large change's direction, and not its size. The other quantities are unchecked. No measured shift was compared for Hg. No measured shift was compared for Zr.", "limits": "There is no silicon channel, gate metal or fixed charge, and the layer was put at the interface by hand. The potentials have no explicit long-range electrostatics. PET-MAD's energies favour large dipoles more than r²SCAN's do, so it probably exaggerates differences between layers. The slab's free faces can set its gap. The melt's height is fixed by an assumed volume for each oxide, which the added thickness mostly repeats.", "note": "This is one small glass. Its step scatters from glass to glass by 0.6 to 1.2 V, depending on the layer, so only the mean of many is a prediction. A state's shares are as the DFT code divides it among the atoms, and another division would give other shares.", "zero_of_the_shifts": "The blank only adds HfO₂ to HfO₂, which should shift nothing, yet its vacuum step lies 0.26 ± 0.05 V from that of the stack with no layer, for an unknown cause. So the zero of these shifts is unsure by about that much, and those from the blank were mostly more negative than the measured ones.", "threshold_shift_of_all_cells_V": {"mean": -0.465, "standard_error": 0.078, "cells": 104, "mean_from_the_stack_with_no_layer": -0.166}, "r2SCAN": {"vacuum_step_hafnia_less_silica_eV": 0.041, "slab_gap_eV": 2.223, "highest_filled_state_shares": {"Si": 0.0, "O": 0.95, "Hf": 0.05, "Zr": 0.01, "Hg": 0.0}, "lowest_empty_state_shares": {"Si": 0.05, "O": 0.51, "Hf": 0.0, "Zr": 0.0, "Hg": 0.44}, "threshold_shift_V": -1.289, "largest_force_left_eV_per_angstrom": 0.081, "dopants": {"Hg": {"effective_coordination_number": 3.7, "oxygen_bond_angstrom": 2.25, "share_of_its_oxygens_on_Si": 0.29, "share_of_its_oxygens_on_Hf": 0.71}, "Zr": {"effective_coordination_number": 4.9, "oxygen_bond_angstrom": 2.052, "share_of_its_oxygens_on_Si": 0.48, "share_of_its_oxygens_on_Hf": 0.63}}, "Si_O_Si_bridges": 39, "oxygens_on_one_Si": 19, "O_O_bonds": 0}, "structure_from_the_learned_potentials": {"cell_angstrom": [10.5, 10.5, 29.0], "elements": "Si O O O O O O Si O Si O O Si O Si Si O O O O O O O Si O Si Si Si O Si O O Si O Si O O O Si Si O O O O O O Si Si O O O O O O Si Si O O O O O Si Si O O O O Si O Si O Si Hf O O Hf O O Hf Hf Hf O O Hf O O Hf O O O O O O Hf Hf O O Hf O O O O O O O O Hf O O Hf O O Hf Hf O O Hf O O O O O O Hf O Hf O O O Hf O O O Hf Hf Hf Hf O O O O O Hf Hf O O O Zr O O O O O O Zr O O Zr Zr O Hg O Hg Zr Zr O", "tags": "1110101010101110100110010101011000111110100101100001110011010011010000012111122211122211212122121112111211122212212212112221211112122121212122221111111111111111111111", "positions_angstrom": [[3.133, 1.4, 17.181], [4.045, 1.308, 12.144], [3.718, 10.359, 15.523], [4.388, 4.452, 6.056], [9.103, 1.862, 14.384], [7.135, 4.186, 5.989], [2.321, 3.122, 11.683], [8.097, 5.47, 6.365], [7.567, 4.054, 10.21], [2.338, 1.19, 5.801], [6.494, 1.581, 9.773], [5.652, 2.505, 7.434], [5.508, 7.489, 9.674], [6.831, 6.537, 9.898], [5.894, 6.305, 13.775], [0.326, 8.301, 8.426], [0.17, 8.715, 12.117], [5.387, 7.601, 8.034], [7.51, 8.94, 6.967], [4.822, 9.517, 13.199], [10.184, 3.322, 11.956], [2.685, 3.723, 7.768], [7.8, 0.941, 7.558], [0.925, 2.352, 12.221], [9.202, 10.196, 5.412], [6.553, 2.858, 10.8], [0.176, 9.542, 5.743], [0.058, 1.913, 15.127], [9.549, 5.746, 5.664], [3.7, 2.43, 11.077], [8.766, 4.87, 17.529], [5.148, 8.707, 5.772], [6.307, 1.23, 8.205], [0.181, 9.492, 7.357], [1.424, 9.799, 12.164], [5.015, 3.393, 10.949], [9.835, 8.11, 9.688], [3.942, 7.038, 10.031], [7.298, 5.214, 9.09], [5.132, 10.328, 6.028], [3.01, 2.325, 15.771], [1.743, 5.409, 5.828], [5.978, 4.854, 8.27], [6.636, 5.154, 12.904], [0.517, 6.892, 7.635], [3.39, 1.872, 9.578], [2.554, 7.821, 10.237], [0.481, 6.482, 6.061], [0.49, 7.967, 5.276], [2.345, 2.781, 5.343], [3.814, 0.568, 5.483], [5.785, 8.662, 10.761], [1.869, 8.508, 8.957], [7.254, 10.132, 12.382], [2.765, 4.144, 6.198], [6.256, 7.944, 6.703], [9.396, 6.259, 11.622], [6.659, 7.678, 13.211], [8.501, 5.274, 7.94], [4.724, 1.326, 17.53], [6.557, 0.323, 5.366], [7.849, 10.387, 6.296], [6.111, 8.978, 12.367], [0.932, 0.779, 11.658], [1.267, 0.123, 5.171], [0.9, 2.799, 9.29], [5.297, 0.058, 7.654], [2.272, 2.344, 8.514], [1.971, 1.234, 7.384], [5.749, 4.013, 6.88], [7.004, 6.656, 6.085], [10.298, 7.467, 11.139], [10.063, 2.168, 23.394], [7.123, 2.175, 18.109], [4.784, 3.434, 19.828], [7.875, 5.945, 19.145], [0.169, 3.144, 16.2], [3.665, 3.917, 23.82], [2.223, 7.416, 22.299], [4.814, 5.665, 23.387], [4.149, 5.202, 19.755], [2.302, 4.222, 20.175], [1.44, 5.221, 15.175], [10.062, 5.667, 23.402], [6.063, 5.666, 21.802], [6.105, 0.415, 23.768], [8.802, 3.085, 18.547], [4.567, 8.135, 18.705], [8.914, 7.418, 23.829], [2.385, 2.562, 18.079], [8.917, 0.424, 23.828], [4.298, 6.687, 13.628], [8.915, 3.916, 23.824], [4.812, 9.163, 23.392], [6.164, 9.183, 19.621], [0.813, 9.161, 21.817], [7.741, 4.058, 20.018], [5.634, 10.457, 16.203], [6.009, 5.944, 15.371], [0.856, 3.919, 23.767], [7.29, 7.603, 20.22], [1.332, 6.73, 10.758], [1.288, 8.453, 18.486], [3.341, 9.164, 22.005], [7.222, 0.376, 20.224], [10.38, 3.949, 19.678], [0.898, 9.235, 16.699], [8.592, 2.169, 22.005], [0.857, 0.417, 23.767], [7.478, 7.418, 22.295], [2.098, 8.066, 15.677], [3.665, 7.415, 23.819], [10.064, 9.167, 23.404], [2.238, 4.241, 16.618], [8.592, 9.17, 22.018], [3.337, 5.666, 22.003], [10.103, 5.537, 15.977], [0.82, 2.166, 21.811], [7.443, 10.098, 15.258], [4.621, 0.024, 19.779], [0.811, 5.67, 21.815], [3.344, 2.164, 22.01], [6.106, 3.922, 23.767], [5.779, 1.761, 19.486], [3.666, 0.414, 23.823], [2.912, 9.195, 19.38], [10.025, 1.512, 18.919], [7.315, 7.184, 17.478], [5.598, 1.405, 14.615], [7.48, 0.419, 22.3], [6.713, 9.76, 17.764], [8.59, 5.669, 22.014], [6.105, 7.412, 23.763], [5.326, 6.692, 17.092], [7.476, 3.919, 22.295], [0.827, 5.798, 19.63], [4.812, 2.166, 23.399], [3.7, 5.351, 17.609], [6.066, 2.172, 21.817], [2.426, 10.486, 17.632], [0.856, 7.418, 23.777], [6.066, 9.162, 21.81], [2.227, 3.915, 22.294], [2.229, 0.415, 22.296], [7.309, 2.579, 12.205], [2.47, 7.144, 20.21], [5.849, 5.74, 18.844], [7.39, 1.071, 13.709], [9.514, 9.552, 17.746], [0.417, 0.463, 15.736], [2.163, 9.969, 13.585], [9.669, 6.815, 19.581], [9.106, 5.004, 14.342], [0.958, 5.368, 17.674], [3.48, 1.128, 14.054], [9.859, 7.585, 15.992], [1.981, 0.379, 20.234], [8.23, 8.722, 16.586], [8.547, 4.599, 12.577], [1.208, 2.134, 13.845], [9.935, 9.296, 19.867], [2.594, 9.006, 11.322], [1.006, 4.702, 9.998], [3.603, 8.387, 14.476], [1.123, 2.26, 19.693], [5.121, 8.41, 15.952]]}, "structure_after_r2SCAN": {"cell_angstrom": [10.5, 10.5, 29.0], "elements": "Si O O O O O O Si O Si O O Si O Si Si O O O O O O O Si O Si Si Si O Si O O Si O Si O O O Si Si O O O O O O Si Si O O O O O O Si Si O O O O O Si Si O O O O Si O Si O Si Hf O O Hf O O Hf Hf Hf O O Hf O O Hf O O O O O O Hf Hf O O Hf O O O O O O O O Hf O O Hf O O Hf Hf O O Hf O O O O O O Hf O Hf O O O Hf O O O Hf Hf Hf Hf O O O O O Hf Hf O O O Zr O O O O O O Zr O O Zr Zr O Hg O Hg Zr Zr O", "tags": "1110101010101110100110010101011000111110100101100001110011010011010000012111122211122211212122121112111211122212212212112221211112122121212122221111111111111111111111", "positions_angstrom": [[3.515, 0.902, 16.912], [4.256, 1.133, 11.956], [4.012, 10.16, 15.528], [4.388, 4.452, 6.056], [9.415, 1.484, 14.251], [7.135, 4.186, 5.989], [2.483, 2.981, 11.692], [8.097, 5.47, 6.365], [7.644, 3.954, 10.141], [2.338, 1.19, 5.801], [6.522, 1.516, 9.77], [5.652, 2.505, 7.434], [5.521, 7.404, 9.657], [6.855, 6.476, 9.898], [6.036, 6.11, 13.581], [0.326, 8.301, 8.426], [0.342, 8.584, 12.158], [5.387, 7.601, 8.034], [7.51, 8.94, 6.967], [5.075, 9.443, 13.209], [10.377, 3.146, 11.957], [2.685, 3.723, 7.768], [7.8, 0.941, 7.558], [1.122, 2.184, 12.263], [9.202, 10.196, 5.412], [6.662, 2.777, 10.81], [0.176, 9.542, 5.743], [0.321, 1.543, 15.083], [9.549, 5.746, 5.664], [3.839, 2.344, 11.016], [9.108, 4.471, 17.361], [5.148, 8.707, 5.772], [6.307, 1.23, 8.205], [0.181, 9.492, 7.357], [1.621, 9.65, 12.179], [5.134, 3.342, 10.958], [9.892, 8.096, 9.729], [3.968, 6.896, 9.951], [7.317, 5.158, 9.093], [5.132, 10.328, 6.028], [3.431, 2.014, 15.58], [1.743, 5.409, 5.828], [5.978, 4.854, 8.27], [6.815, 4.984, 12.714], [0.517, 6.892, 7.635], [3.468, 1.89, 9.499], [2.614, 7.733, 10.158], [0.481, 6.482, 6.061], [0.49, 7.967, 5.276], [2.345, 2.781, 5.343], [3.814, 0.568, 5.483], [5.77, 8.584, 10.727], [1.893, 8.473, 8.923], [7.496, 9.903, 12.199], [2.765, 4.144, 6.198], [6.256, 7.944, 6.703], [9.541, 6.128, 11.588], [6.814, 7.5, 13.063], [8.501, 5.274, 7.94], [5.084, 0.931, 17.418], [6.557, 0.323, 5.366], [7.849, 10.387, 6.296], [6.28, 8.835, 12.284], [1.126, 0.623, 11.665], [1.267, 0.123, 5.171], [0.922, 2.747, 9.321], [5.297, 0.058, 7.654], [2.272, 2.344, 8.514], [1.971, 1.234, 7.384], [5.749, 4.013, 6.88], [7.004, 6.656, 6.085], [10.396, 7.388, 11.146], [10.481, 1.664, 23.224], [7.554, 1.677, 17.898], [5.205, 2.976, 19.666], [8.218, 5.424, 18.973], [0.279, 2.706, 16.227], [4.083, 3.412, 23.651], [2.64, 6.911, 22.129], [5.231, 5.161, 23.217], [4.532, 4.734, 19.627], [2.706, 3.713, 19.993], [1.735, 4.677, 15.041], [10.479, 5.163, 23.233], [6.481, 5.162, 21.632], [6.523, -0.09, 23.598], [9.268, 2.585, 18.249], [4.933, 7.708, 18.521], [9.331, 6.914, 23.659], [2.705, 2.067, 17.819], [9.334, -0.08, 23.659], [4.463, 6.542, 13.371], [9.332, 3.412, 23.654], [5.229, 8.658, 23.223], [6.552, 8.715, 19.473], [1.23, 8.656, 21.647], [8.154, 3.544, 19.794], [6.016, 10.103, 16.105], [6.111, 5.665, 15.144], [1.274, 3.414, 23.597], [7.686, 7.127, 20.04], [1.406, 6.655, 10.701], [1.572, 8.068, 18.434], [3.758, 8.66, 21.835], [7.648, -0.131, 20.04], [10.783, 3.441, 19.458], [1.187, 8.881, 16.662], [9.01, 1.664, 21.835], [1.274, -0.087, 23.597], [7.896, 6.913, 22.126], [2.386, 7.718, 15.59], [4.082, 6.911, 23.65], [10.481, 8.662, 23.234], [2.642, 3.832, 16.522], [9.009, 8.665, 21.848], [3.755, 5.161, 21.834], [10.461, 5.14, 15.883], [1.237, 1.662, 21.642], [7.773, 9.75, 15.073], [5.039, -0.427, 19.636], [1.229, 5.166, 21.646], [3.761, 1.66, 21.841], [6.523, 3.418, 23.598], [6.214, 1.309, 19.32], [4.083, -0.091, 23.654], [3.274, 8.751, 19.246], [10.448, 1.007, 18.727], [7.636, 6.742, 17.264], [5.949, 1.138, 14.522], [7.897, -0.086, 22.131], [7.066, 9.31, 17.592], [9.008, 5.164, 21.844], [6.522, 6.908, 23.593], [5.636, 6.34, 16.977], [7.894, 3.414, 22.126], [1.194, 5.295, 19.498], [5.229, 1.661, 23.23], [4.066, 4.945, 17.459], [6.483, 1.668, 21.647], [2.777, 10.031, 17.534], [1.273, 6.913, 23.607], [6.484, 8.657, 21.64], [2.645, 3.411, 22.125], [2.646, -0.09, 22.126], [7.493, 2.413, 12.149], [2.88, 6.631, 20.021], [6.2, 5.302, 18.673], [7.697, 0.776, 13.594], [9.791, 9.103, 17.564], [0.737, 0.098, 15.65], [2.449, 9.772, 13.554], [10.032, 6.298, 19.425], [9.3, 4.712, 14.286], [1.329, 4.958, 17.527], [3.928, 0.864, 13.908], [10.203, 7.171, 15.842], [2.415, -0.077, 20.085], [8.545, 8.279, 16.369], [8.736, 4.402, 12.532], [1.435, 1.922, 13.852], [10.157, 8.723, 19.714], [2.738, 8.884, 11.26], [1.061, 4.618, 10.094], [3.837, 8.155, 14.416], [1.535, 1.756, 19.508], [5.389, 8.113, 15.809]]}, "run_times": ["melt and quench of 2 cells with the learned potential PET-MAD, 64 runs (166 atoms): 2,075 to 6,027 s each on 4 vCPUs (AMD EPYC, Intel Xeon).", "r²SCAN relaxation, 120 runs (166 atoms): 161 to 1,134 s each on 16 vCPUs (AMD EPYC, Intel Xeon).", "HSE06 single point, 3 runs (166 atoms): 475 to 554 s each on 16 vCPUs (AMD EPYC)."]}